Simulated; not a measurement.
{"formula": "Sr6YAl(BO3)6", "space_group": "R-3", "property": "relaxed structure and formation energy", "method": {"name": "r²SCAN", "program": "dft", "known_error": "On oxides and halides in our tests, it missed measured formation enthalpies by 0.07 eV per atom and volumes by 1% on average. Its competing phases and elements may have used any of our builds. Put on one zero, their energies agreed within 0.13 meV per atom in nine of ten, but about one magnetic run in fifty ended in another state."}, "notes": ["A learned potential took the relaxation's first steps, and DFT finished it. No distortion of lower symmetry was looked for, except any that an order of spins or orbitals brings, so the crystal may be unstable against one.", "The hull is built from a list of measured and predicted phases of these elements, in the same method. Most of those were relaxed by a learned potential and then loosely by DFT, which in a few left the potential's cell as it was.", "In our tests the cohesive energies of 22 transition metals missed by 0.4 eV per atom on average, and a compound carries its elements' errors in proportion.", "A label such as O1 counts that element's sites, in the structure's order.", "Our list of phases has no other structure of this formula, so none was compared.", "The gap in r²SCAN is typically 20 to 30% too narrow, by our tests."], "values": {"formation_energy_eV_per_atom": -3.149, "energy_above_hull_meV_per_atom": 0, "cohesive_energy_eV_per_atom": 6.49, "band_gap_eV": 5.74, "gap_is_direct": false, "least_direct_gap_eV": 5.78, "density_g_per_cm3": 4.25, "volume_Å3_per_atom": 12.13, "magnetic_order": "none", "dimensions_of_bonding": 3, "is_polar": false, "nearest_neighbours_Å": {"B–O": 1.37, "Al–O": 1.92, "Y–O": 2.26, "Sr–O": 2.52}, "neighbours": {"Sr": "9 O at 2.52 to 2.83 Å", "Y": "6 O at 2.26 Å [YO₆ octahedron]", "Al": "6 O at 1.92 Å [AlO₆ octahedron, angles 85 to 95°]", "B": "3 O (1 at 1.37, 1 at 1.38 and 1 at 1.39 Å)", "O1": "1 B at 1.37 Å and 4 Sr at 2.57 to 2.83 Å", "O2": "1 B at 1.39 Å, 1 Y at 2.26 Å and 2 Sr at 2.52 and 2.63 Å", "O3": "1 B at 1.38 Å, 1 Al at 1.92 Å (B–O–Al 140°) and 3 Sr (1 at 2.62, 1 at 2.72 and 1 at 2.82 Å)"}, "shortest_distances_of_other_pairs_Å": {"Sr–B": 2.89, "Sr–Al": 3.37, "Sr–Sr": 3.85}, "lowest_mixture_of_other_formulas": [{"formula": "Sr3(BO3)2", "space_group": "R-3c", "share_of_atoms": 0.631, "formation_energy_eV_per_atom": -3.097, "structure_is_from": "the Materials Project"}, {"formula": "SrAlB3O7", "space_group": "Cmme", "share_of_atoms": 0.166, "formation_energy_eV_per_atom": -2.965, "structure_is_by_analogy": true}, {"formula": "YBO3", "space_group": "Cmcm", "share_of_atoms": 0.156, "formation_energy_eV_per_atom": -3.377, "structure_is_from": "the Materials Project"}, {"formula": "SrAl12O19", "space_group": "P6_3/mmc", "share_of_atoms": 0.046, "formation_energy_eV_per_atom": -3.321, "structure_is_from": "the Materials Project"}], "energy_above_that_mixture_meV_per_atom": -20}, "structure": {"cell": {"a": 12.164, "c": 9.089}, "sites": [["Sr", "18f", 0.042, 0.4725, 0.3045], ["Y", "3a", 0, 0, 0], ["Al", "3b", 0, 0, 0.5], ["B", "18f", 0.0573, 0.1901, 0.244], ["O", "18f", 0.0088, 0.2633, 0.195], ["O", "18f", 0.0312, 0.8701, 0.151], ["O", "18f", 0.0413, 0.1494, 0.3884]], "relaxed_in": "r²SCAN", "before_relaxation": {"source": "a calculated one from the Materials Cloud three-dimensional crystals database, as copied in the data set Massive Atomic Diversity", "space_group": "R-3", "cell": {"a": 12.081, "c": 9.07}, "sites": [["Sr", "18f", 0.0418, 0.4722, 0.3045], ["Y", "3a", 0, 0, 0], ["Al", "3b", 0, 0, 0.5], ["B", "18f", 0.057, 0.1901, 0.243], ["O", "18f", 0.0086, 0.2643, 0.1928], ["O", "18f", 0.0297, 0.8692, 0.1506], ["O", "18f", 0.0412, 0.1506, 0.3888]]}}, "notes_on_the_results": {"notes": ["Through its 9 O, Sr shares faces with 2 Sr and 1 Al, edges with 5 Sr and 3 B, and corners with 4 Sr, 2 Y and 3 B. Through its 6 O, Y shares corners with 12 Sr and 6 B. Through its 6 O, Al shares faces with 6 Sr, and corners with 6 B. Through its 3 O, B shares edges with 3 Sr, and corners with 3 Sr, 1 Y and 1 Al.", "The formation energy is relative to fcc Sr (ferromagnetic in r²SCAN, unlike the real metal; the moments lower that metal by about 8 meV per Sr atom), hcp Y (ferromagnetic in r²SCAN, unlike the real metal; the moments lower that metal by about 40 meV per Y atom), fcc Al, α-rhombohedral B and O₂ molecules.", "No moments survive from a start with parallel spins.", "The band gap is indirect, from a point near k = (0.67, −0.56, 0.17) to Γ. The least direct gap lies at Γ. Here k is in the reciprocal axes of the conventional cell."]}, "run_times": {"relaxation_and_ground_state": ["The learned potential PET-MAD, first guess at the structure, which DFT may not use (32 atoms): 34 s on 4 vCPUs (AMD EPYC).", "r²SCAN single point, 2 runs (32 atoms): 9 s (3×3×3 k-mesh, spin-polarised) and 15 s (100 k-points) on 16 vCPUs (AMD EPYC).", "r²SCAN relaxation (32 atoms, 3×3×3 k-mesh, 5 steps): 11 s on 16 vCPUs (AMD EPYC).", "r²SCAN single point with band energies, 2 runs (32 atoms, 3×3×3 k-mesh): 10 s (bands at 22 k-points) and 12 s (bands at 51 k-points) on 16 vCPUs (AMD EPYC).", "Together these used 17 vCPU-minutes."]}}